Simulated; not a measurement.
{"formula": "NaBaAsO4", "space_group": "P3m1", "property": "effective masses", "method": {"name": "r²SCAN without spin–orbit coupling or phonons, as the bare bands' conductivity masses, averaged over each edge's carriers at 300 K", "program": "The DFT code and BoltzTraP2 26.3.1", "known_error": "In our tests against HSE06 with spin–orbit coupling, r²SCAN's mean masses were 8% off for the electrons of 12 semiconductors and 13% off for the holes of nine, which were mostly too light."}, "notes": ["A carrier's mass is the harmonic mean over directions.", "The distance to the next band is the least at one k-point, among the states within 0.1 eV of the edge.", "Values are capped at 50 mₑ. A heavier mass is only rough, and the interpolation's noise can make it far too light.", "The remaining notes are on the crystal's structure and ground state.", "The gap in r²SCAN is typically 20 to 30% too narrow, by our tests."], "structure": {"cell": {"a": 5.759, "c": 7.418}, "sites": [["Na", "1a", 0, 0, 0], ["Na", "1b", "1/3", "2/3", 0.1805], ["Ba", "1a", 0, 0, 0.4844], ["Ba", "1c", "2/3", "1/3", 0.851], ["As", "1b", "1/3", "2/3", 0.704], ["As", "1c", "2/3", "1/3", 0.2831], ["O", "1b", "1/3", "2/3", 0.4786], ["O", "1c", "2/3", "1/3", 0.5095], ["O", "3d", 0.1749, 0.8251, 0.788], ["O", "3d", 0.8235, 0.1765, 0.1962]], "relaxed_in": "r²SCAN", "starting_structure": "a calculated one, made by putting other elements into a structure from the Materials Project or the Crystallography Open Database and relaxing it with the learned potential PET-OMat"}, "values": {"electron_mass_mₑ": 0.46, "electron_masses_by_direction_mₑ": {"in the ab plane": 0.47, "along c": 0.44}, "electron_density_of_states_mass_mₑ": 0.45, "effective_density_of_conduction_states_at_300_K_per_cm3": 7.6e+18, "conduction_bottom_at": "Γ", "distance_to_the_next_conduction_band_eV": 1.81, "hole_mass_mₑ": 2.9, "hole_masses_by_direction_mₑ": {"in the ab plane": 1.9, "along c": "over 50"}, "hole_density_of_states_mass_mₑ": 4.6, "effective_density_of_valence_states_at_300_K_per_cm3": 2.5e+20, "valence_top_at": "Γ", "distance_to_the_next_valence_band_eV": 0.29}, "ground_state": {"method": "r²SCAN", "program": "dft", "energy_above_hull_meV_per_atom": 17, "magnetic_order": "none"}, "notes_on_the_results": {"notes": ["Holes, whose edge lies at Γ: 1.91 mₑ in the ab plane and 460 along c, with a harmonic mean of 2.85. Their density-of-states mass, with all bands and valleys, is 4.57 mₑ. At the edge's own wavevector, the next band lies 0.37 eV lower. Among the states within 0.1 eV of the edge, that vertical distance falls to about 0.29 eV."]}, "run_times": {"this_property": ["r²SCAN single point with band energies, 2 runs (14 atoms, 48 k-points): 9 s (bands at 3 k-points) and 15 s (bands at 38 k-points) on 4 vCPUs (Intel Xeon).", "r²SCAN single point with band energies, 4 runs (14 atoms, 48 k-points): from 15 s (bands at 79 k-points) to 23 s (bands at 320 k-points) on 16 vCPUs (Intel Xeon), summing to 76 s.", "BoltzTraP2, band interpolation and Boltzmann transport (14 atoms, 4 bands, 222 irreducible k-points): 17 s on 4 vCPUs (Intel Xeon).", "Together these used 23 vCPU-minutes."]}}